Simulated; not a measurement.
{"formula": "CrAmO3", "space_group": "Pnma", "property": "relaxed structure and formation energy", "method": {"name": "r²SCAN+U (U = 1 eV on Cr)", "program": "dft", "known_error": "On oxides and halides with a U in our tests, it missed measured formation enthalpies by 0.03 eV per atom and volumes by 1% on average."}, "notes": ["DFT took every step of the relaxation. No distortion of lower symmetry was looked for, except any that an order of spins or orbitals brings, so the crystal may be unstable against one.", "The values with spin–orbit coupling rest on a further run, with no atom moved and the spins started along c. All the others leave it out. With Pa to Cm we haven't tested the coupling's effect on the formation energy against measurement, and it can differ much between functionals and between programs.", "The hull is built from a list of measured and predicted phases of these elements, in the same method. Most of those were relaxed by a learned potential and then loosely by DFT, which in a few left the potential's cell as it was.", "The energies of the metals with a U, and of O₂, F₂ and Cl₂, each have a shift that is fitted to measured formation enthalpies.", "The density takes Am's mass number as 243.", "A label such as O1 counts that element's sites, in the structure's order.", "The formation energy is relative to Cr's fitted energy, distorted double hcp Am (antiferromagnetic in r²SCAN, unlike the real metal) and O₂'s fitted energy.", "Nearly all the compounds of Am from which the hull is built are copies of like elements' compounds, so a missing competing phase is likelier than usual.", "A partly filled 5f shell has several states in r²SCAN, and a calculation can end in one that is up to 0.1 eV per atom above the lowest, with another gap and another ranking of the magnetic orders. In our tests against measurement, r²SCAN bound trivalent americium too weakly, by about 0.8 eV for each Am atom, and tetravalent by 0.4. So it can make americium divalent where it really isn't.", "The moments on americium are the spins alone, without the orbital moment. In trivalent americium, the usual kind, the orbital moment cancels the spin, so americium may really have no moment.", "Americium has no stable isotope, so this crystal is radioactive.", "r²SCAN+U can choose the wrong magnetic order, or give one to a crystal that really has none."], "caution": "Some of these results are doubtful; see the notes after them.", "structure": {"cell": {"a": 5.451, "b": 7.746, "c": 5.413}, "sites": [["Cr", "4a", 0, 0, 0], ["Am", "4c", 0.035, 0.25, 0.4986], ["O", "4c", 0.4841, 0.25, 0.5674], ["O", "8d", 0.1948, 0.5321, 0.6945]], "relaxed_in": "r²SCAN+U (U = 1 eV on Cr)", "before_relaxation": {"source": "a guess, made by putting other elements into another crystal's structure, with its cell estimated from like compounds, by learned potentials and a fit to DFT's volumes", "space_group": "Pnma", "cell": {"a": 5.455, "b": 7.616, "c": 5.354}, "sites": [["Cr", "4a", 0, 0, 0], ["Am", "4c", 0.0485, 0.25, 0.4888], ["O", "4c", 0.48, 0.25, 0.5833], ["O", "8d", 0.2091, 0.5444, 0.7083]]}}, "values": {"formation_energy_eV_per_atom": -2.898, "energy_above_hull_meV_per_atom": 0, "band_gap_eV": 0.31, "gap_is_direct": false, "least_direct_gap_eV": 0.42, "density_g_per_cm3": 9.97, "volume_Å3_per_atom": 11.43, "magnetic_order": "ferrimagnetic", "kind_of_order_is_decided_in_this_method": true, "net_moment_μB_per_formula_unit": 6.0, "formation_energy_with_spin_orbit_eV_per_atom": -2.925, "band_gap_with_spin_orbit_eV": 0.23, "dimensions_of_bonding": 3, "is_polar": false, "nearest_neighbours_Å": {"Cr–O": 1.97, "Am–O": 2.35}, "neighbours": {"Cr": "6 O (2 at 1.97 and 4 at 1.98 Å) [CrO₆ octahedron]", "Am": "10 O at 2.35 to 3.08 Å [2 more O at 3.31 Å]", "O1": "2 Cr at 1.97 Å (158° apart) and 4 Am (2 at 2.36 to 2.48 and 2 at 3.03 to 3.08 Å)", "O2": "2 Cr at 1.98 Å (151° apart) and 3 Am (1 at 2.35, 1 at 2.58 and 1 at 2.78 Å)"}, "shortest_distances_of_other_pairs_Å": {"Cr–Am": 3.19, "Am–Am": 3.83, "Cr–Cr": 3.84}, "lowest_mixture_of_other_formulas": [{"formula": "Am2O3", "space_group": "Ia-3", "share_of_atoms": 0.5, "formation_energy_eV_per_atom": -3.304}, {"formula": "Cr2O3", "space_group": "R-3c", "share_of_atoms": 0.5, "formation_energy_eV_per_atom": -2.375, "structure_is_from": "the Materials Project"}], "energy_above_that_mixture_meV_per_atom": -59}, "notes_on_the_results": {"notes": ["Through its 6 O, Cr shares faces with 4 Am, edges with 4 Am, and corners with 6 Cr (Cr–O–Cr 151 to 158°). Through its 10 O, Am shares faces with 4 Cr and 2 Am, edges with 4 Cr and 4 Am, and corners with 8 Am.", "Another structure of this formula, one built by analogy with a form of LaCrO₃, in space group R-3c, lies 44 meV per atom above the crystal.", "The relaxed crystal is itself among the listed phases, one built by analogy with a form of NdCrO₃.", "Occupations of the d shells' natural orbitals, out of 1 for each spin, with U = 1 eV on Cr: Cr, majority 0.98 × 3, 0.30 × 2 and minority 0.24 × 2, 0.11 × 2, 0.10.", "The electrons with a U may settle in several states, and this is the lowest that a search found in this cell.", "The band gap is indirect, from Γ to the zone-boundary point k = (0.5, 0, 0.5). Both edges of the gap belong to the majority spin. The least direct gap within one spin lies at the zone-boundary point k = (0.5, 0, 0.5). r²SCAN puts the filled 5f levels of americium too high and the empty ones too low, so the real gap may be much wider than r²SCAN's, as it was by 1.5 to 2 eV in our tests of three dioxides. Here k is in the reciprocal axes of the conventional cell.", "Spin–orbit coupling changes the gap by at most a third, and on average narrows the direct gaps by under a third of the least one, so the bands are taken not to be inverted by it."]}, "run_times": {"relaxation_and_ground_state": ["r²SCAN+U single point, 9 runs (20 atoms, spin-polarised): from 44 s (24 k-points, light settings) to 3.4 min (90 k-points, light settings) on 4 vCPUs (Intel Xeon), summing to 17 min.", "r²SCAN+U single point, 37 runs (spin-polarised): from 21 s (20 atoms, 90 k-points, light settings) to 1.9 min (20 atoms, 200 k-points) on 16 vCPUs (Intel Xeon), summing to 29 min.", "r²SCAN+U search for the lowest filling of the orbitals, 2 runs (20 atoms, spin-polarised, light settings): 34 s (12 k-points) and 2.2 min (18 k-points) on 4 vCPUs (Intel Xeon).", "r²SCAN+U relaxation, 3 runs (20 atoms, 90 k-points, spin-polarised): from 3.0 min (6 steps) to 3.6 min (7 steps) on 16 vCPUs (Intel Xeon), summing to 10 min.", "r²SCAN+U single point with band energies, 3 runs (20 atoms, spin-polarised): from 35 s (60 k-points, bands at 16 k-points) to 2.1 min (200 k-points, bands at 182 k-points) on 16 vCPUs (Intel Xeon), summing to 4.3 min.", "r²SCAN+U+SOC single point with band energies, 2 runs (20 atoms, 60 k-points): 5.4 min (bands at 16 k-points) and 15 min (with a search for the band edges over many further k-points) on 16 vCPUs (Intel Xeon).", "Together these used 18 vCPU-hours."]}}